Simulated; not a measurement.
{"formula": "Ca4Al2Si2O11", "space_group": "C2", "property": "quasiparticle band gap", "method": {"name": "G₀W₀ from r²SCAN, without phonons or spin–orbit coupling", "program": "dft", "known_error": "In our tests on 11 crystals to which it gave over 7 eV, G₀W₀ from r²SCAN missed the measured band gap by 0.45 eV on average and by up to 0.9, and was too wide in all five oxides and too narrow in three of four fluorides."}, "notes": ["Those differ slightly, which adds to the error of any difference between the runs, and can by itself fail a check.", "Excitons absorb light below this gap: by some tens of meV in a covalent semiconductor, by up to several tenths of an eV in an oxide, and by 1 to 4 eV where molecular ions or separate groups, such as NO₂⁻ or VO₄³⁻, hold them.", "The DFT code gives the quasiparticle levels, and our own scripts extrapolate them in plane waves and k-points and interpolate them onto a denser mesh of k-points.", "Coordinates of k are in the reciprocal axes of the conventional cell."], "caution": "Some of these results are doubtful; see the notes after them.", "structure": {"cell": {"a": 9.146, "b": 5.206, "c": 9.125, "beta": 109.52}, "sites": [["Ca", "2a", 0, 0, 0], ["Ca", "2b", 0, 0.5685, 0.5], ["Ca", "4c", 0.2382, 0.5061, 0.2215], ["Al", "4c", 0.1277, 0.507, 0.8793], ["Si", "4c", 0.1095, 0.0157, 0.3389], ["O", "2a", 0, 0.5334, 0], ["O", "4c", 0.0163, 0.7931, 0.7535], ["O", "4c", 0.0203, 0.2893, 0.2812], ["O", "4c", 0.1662, 0.9541, 0.5193], ["O", "4c", 0.2249, 0.2251, 0.9906], ["O", "4c", 0.2483, 0.9957, 0.2622]], "relaxed_in": "r²SCAN", "starting_structure": "a calculated one from the Materials Cloud three-dimensional crystals database, as copied in the data set Massive Atomic Diversity"}, "values": {"band_gap_eV": 7.81, "gap_type": "indirect, but nearly direct", "valence_top_at": "zone-boundary point k = (0, 0, 0.5)", "conduction_bottom_at": "Γ", "least_direct_gap_eV": 7.82, "least_direct_gap_at": "Γ", "numerical_error_eV": 0.09, "quasiparticle_weight_at_valence_top": 0.8, "quasiparticle_weight_at_conduction_bottom": 0.86, "gap_between_the_same_states_in_r²SCAN_eV": 5.58, "gap_between_the_same_states_with_bare_exchange_eV": 15.4}, "ground_state": {"method": "r²SCAN", "program": "dft", "energy_above_hull_meV_per_atom": 34, "band_gap_eV": 5.57, "magnetic_order": "none"}, "notes_on_the_results": {"notes": ["Other k-points, in another valley or along a flat band, lie so near an edge in energy that whether the gap is direct is too close to tell. Taken at face value, the valence band is 0.01 eV lower at Γ than at the zone-boundary point k = (0, 0, 0.5).", "On 32 k-points, with the screening and the empty bands cut off at 100 eV, G₀W₀'s gap is an unconverged 7.28 eV. Extrapolating the mesh, from 15 and 32 points, changes that by −0.02 eV. Extrapolating the basis, by runs with harder PAW files and cutoffs of up to 260 eV on a coarser mesh, and by a remainder that is fitted to higher cutoffs in small cells, changes it by +0.54 eV. The numerical error is about ±0.09 eV, mostly from the basis.", "Leaving out phonons usually makes so wide a gap wider than the real one, but G₀W₀ itself can fall short here, and the two errors then partly cancel: against measured gaps with the phonons' narrowing removed, G₀W₀ from r²SCAN was 0.3 eV too narrow in MgO and 0.9 in LiF."]}, "run_times": {"this_property": ["G₀W₀@r²SCAN quasiparticle energies with their ground state, 2 runs (19 atoms, 525 bands, 100 eV screening cutoff): 10 s (4 k-points) and 31 s (15 k-points) on 4 vCPUs (AMD EPYC).", "G₀W₀@r²SCAN quasiparticle energies with their ground state (19 atoms, 32 k-points, 525 bands, 100 eV screening cutoff): 20 s on 16 vCPUs (AMD EPYC).", "G₀W₀@r²SCAN quasiparticle energies with their ground state, 2 runs (19 atoms, 4 k-points): 76 s (568 bands, 105 eV screening cutoff) and 3.0 min (1,053 bands, 165 eV screening cutoff) on 4 vCPUs (AMD EPYC).", "G₀W₀@r²SCAN quasiparticle energies with their ground state (19 atoms, 4 k-points, 2,017 bands, 260 eV screening cutoff): 3.3 min on 16 vCPUs (AMD EPYC).", "r²SCAN single point with band energies (19 atoms, 64 k-points, bands at 5 k-points): 27 s on 4 vCPUs (Intel Xeon Platinum 8488C).", "Together these used 80 vCPU-minutes."]}}